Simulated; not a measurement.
{"formula": "C17H15N3OS", "space_group": "P-1", "property": "orbital make-up of the electronic states", "method": {"name": "r²SCAN+rVV10, with Löwdin's projections of the states", "program": "our DFT code", "known_error": "In our tests on 61 crystals, our DFT code and VASP agreed within 0.05 eV on a centre and 1 point on a share nine times in ten, but another choice of orbitals often changes a share by 10 to 60% of itself, and typically moves a centre by 0.1 eV, or by 0.3 for an early metal's d and 0.7 for a metal's p."}, "notes": ["Our DFT code projects the states on free atoms' orbitals, made orthogonal by Löwdin's method, and our own script averages over energy, so counts and shares are approximate.", "A shell's centre is the mean energy of the middle 80% of its filled states, over all its element's atoms, and its marks are the means around their 10% and 90% points. Its count includes its share of the bonds, so a formally empty shell has one too.", "Energies are from the valence-band top, and states are counted down to −12 eV. A shell may have gaps between its marks, so its centre is a mean and needn't be a level. Weight in a distant band can pull a mark far out, and the centre too.", "The shares of the highest filled and the lowest empty state are means over any states that are degenerate with them. Those within 0.3 eV can differ, since a flatter band nearby can outweigh that state.", "The rest of the states lies in shells that aren't named, such as most elements' outer s, or in no orbital, as between the atoms.", "The remaining notes are on the crystal's structure and ground state.", "In a crystal of molecules, the gap in r²SCAN+rVV10 was typically 35 to 45% narrower than by G₀W₀ in our tests."], "caution": "Some of these results are doubtful; see the notes after them.", "values": {"filled_shells": {"C 2p": {"electrons_per_atom": 2.7, "centre_eV": -5.85, "lower_mark_eV": -9.7, "upper_mark_eV": -2.3}, "H 1s": {"electrons_per_atom": 0.7, "centre_eV": -6.33, "lower_mark_eV": -10.0, "upper_mark_eV": -4.2}, "O 2p": {"electrons_per_atom": 3.9, "centre_eV": -6.78, "lower_mark_eV": -10.4, "upper_mark_eV": -3.8}, "N 2p": {"electrons_per_atom": 3.2, "centre_eV": -5.04, "lower_mark_eV": -10.1, "upper_mark_eV": -1.8}, "S 3p": {"electrons_per_atom": 3.8, "centre_eV": -4.01, "lower_mark_eV": -7.7, "upper_mark_eV": -0.5}}, "shares_within_0.3_eV_of_the_valence_band_top_percent": {"C 2p": 48, "S 3p": 25, "N 2p": 23, "H 1s": 1, "the rest": 2}, "shares_within_0.3_eV_of_the_conduction_band_bottom_percent": {"C 2p": 76, "N 2p": 13, "O 2p": 5, "H 1s": 1, "the rest": 5}, "shares_of_the_highest_filled_state_percent": {"C 2p": 51, "S 3p": 23, "N 2p": 23, "H 1s": 1, "O 2p": 1, "the rest": 2}, "shares_of_the_lowest_empty_state_percent": {"C 2p": 76, "N 2p": 13, "O 2p": 5, "H 1s": 1, "the rest": 5}}, "structure": {"cell": {"a": 7.392, "b": 8.185, "c": 12.571, "alpha": 86.15, "beta": 84.4, "gamma": 64.02}, "sites": [["C", "2i", -0.0002, 0.1432, 0.1268], ["C", "2i", 0.0099, 0.2794, 0.0469], ["C", "2i", 0.0852, 0.9556, 0.7247], ["C", "2i", 0.1384, 0.1134, 0.5615], ["C", "2i", 0.1783, 0.9499, 0.6181], ["C", "2i", 0.2161, 0.1155, 0.4572], ["C", "2i", 0.2784, 0.3341, 0.7446], ["C", "2i", 0.3001, 0.2806, 0.2776], ["C", "2i", 0.3069, 0.4292, 0.2201], ["C", "2i", 0.3036, 0.7875, 0.5681], ["C", "2i", 0.3382, 0.9524, 0.404], ["C", "2i", 0.3824, 0.7895, 0.4636], ["C", "2i", 0.4126, 0.1029, 0.2407], ["C", "2i", 0.4245, 0.4063, 0.1241], ["C", "2i", 0.4641, 0.7677, 0.9142], ["C", "2i", 0.4696, 0.9167, 0.8563], ["C", "2i", 0.4974, 0.777, 0.2428], ["H", "2i", 0.0389, 0.2408, 0.5987], ["H", "2i", 0.0694, 0.215, 0.9703], ["H", "2i", 0.1061, 0.3382, 0.0716], ["H", "2i", 0.1405, 0.6109, 0.9622], ["H", "2i", 0.19, 0.2615, 0.7758], ["H", "2i", 0.2149, 0.5653, 0.2493], ["H", "2i", 0.2239, 0.4613, 0.7867], ["H", "2i", 0.2485, 0.369, 0.6608], ["H", "2i", 0.3393, 0.6591, 0.6109], ["H", "2i", 0.3667, 0.793, 0.9876], ["H", "2i", 0.379, 0.0503, 0.8879], ["H", "2i", 0.4278, 0.5246, 0.0814], ["H", "2i", 0.4125, 0.7015, 0.2736], ["H", "2i", 0.4803, 0.6607, 0.4281], ["H", "2i", 0.4668, 0.8061, 0.1588], ["O", "2i", 0.1085, 0.7986, 0.7782], ["N", "2i", 0.0283, 0.9025, 0.2189], ["N", "2i", 0.0832, 0.9677, 0.1222], ["N", "2i", 0.4064, 0.9511, 0.2966], ["S", "2i", 0.1345, 0.3294, 0.3929]], "relaxed_in": "r²SCAN+rVV10", "starting_structure": "a measured one from the Crystallography Open Database"}, "ground_state": {"method": "r²SCAN+rVV10", "program": "our DFT code", "energy_above_hull_meV_per_atom": 220, "magnetic_order": "none"}, "notes_on_the_results": {"notes": ["What a shell has below the lowest energy that is counted, as in the 2s bands of N, O and F, is left out, so its count can be short. That limit may run through a band here, so the marks and centres of H 1s, O 2p and N 2p may depend on it.", "The remaining notes are on the crystal's structure and ground state.", "Its volume ends 7% smaller than in the measured structure from which it began. The calculation leaves out thermal and zero-point expansion."]}, "run_times": {"this_property": ["Our DFT code, r²SCAN+rVV10 single point with density of states (74 atoms, 48 k-points, 360-point k-mesh for the density of states): 3.2 min on 16 vCPUs (AMD EPYC)."]}}